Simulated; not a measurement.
{"formula": "InHfTaO6", "space_group": "P-31c", "property": "Bader charges", "method": {"name": "r²SCAN, with Bader's analysis of the density", "program": "our DFT code", "known_error": "In our tests on over 100 crystals, our DFT code's and VASP's mean charges of an element differed by 0.01 e in the median, and by about 0.3 e at most, in perchlorates, where our DFT code's match a calculation with all the electrons."}, "notes": ["A Bader charge is not an oxidation state: in a salt it's usually smaller, and in an alloy it also counts how the atoms share the space.", "Our own script averages the atoms' charges, and gives any maximum of the density on a bond between two like atoms of a non-metal or metalloid to those atoms.", "The values leave out spin–orbit coupling.", "The remaining notes are on the crystal's structure and ground state.", "In a wide-gap oxide of Ti, V, Nb, Ta, Mo or W, the gap in r²SCAN is typically 0 to 15% below the measured edge of absorption, by our tests."], "values": {"mean_charges_e": {"In": 2.06, "Hf": 2.69, "Ta": 3.0, "O": -1.29}, "mean_basin_volumes_Å3": {"In": 12.0, "Hf": 9.9, "Ta": 9.0, "O": 13.3}}, "structure": {"cell": {"a": 5.307, "c": 9.105}, "sites": [["In", "2b", 0, 0, 0], ["Hf", "2c", "1/3", "2/3", 0.25], ["Ta", "2d", "2/3", "1/3", 0.25], ["O", "12i", 0.013, 0.3541, 0.6331]], "relaxed_in": "r²SCAN", "starting_structure": "a calculated one from the Alexandria database"}, "ground_state": {"method": "r²SCAN", "program": "our DFT code", "energy_above_hull_meV_per_atom": 98, "magnetic_order": "none"}, "run_times": {"this_property": ["Our DFT code, r²SCAN single point with Bader charges (18 atoms, 196 k-points): 19 s on 4 vCPUs (AMD EPYC)."]}}